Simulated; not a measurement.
{"formula": "RaMn2O3", "space_group": "Immm", "property": "refractive index and optical absorption", "method": {"name": "r²SCAN+U by independent particles, moved to HSE06's gap, without excitons, local fields, phonons or spin–orbit coupling", "program": "dft", "known_error": "We have no test on magnets, and in our tests on 54 other crystals with direct gaps over 1.2 eV, it missed the refractive index measured below the gap by 3% on average."}, "notes": ["In a magnet one shift for all transitions is crude, and those within an ion's own shell, which colour many such crystals, are missing. Its magnetic order, with its orbitals, has less symmetry than the given structure, and so adds to any difference between polarisations. Domains, or warmth, would average that part out.", "The onsets share the error of HSE06's gap. In our tests on eight chalcogenides of divalent manganese, HSE06 missed the measured gap by 0.3 eV on average, and was about 1 eV too narrow in the one oxide.", "The remaining notes are on the crystal's structure and ground state.", "Nearly all the compounds of Ra from which the hull is built are copies of like elements' compounds, so a missing competing phase is likelier than usual.", "In our tests on oxides of divalent Mn or Ni, the gap in r²SCAN with a U was mostly too narrow, by up to 1.8 eV.", "r²SCAN+U can choose the wrong magnetic order, or give one to a crystal that really has none."], "caution": "Some of these results are doubtful; see the notes after them.", "structure": {"cell": {"a": 4.393, "b": 3.683, "c": 10.979}, "sites": [["Ra", "2a", 0, 0, 0], ["Mn", "4i", 0, 0, 0.3111], ["O", "2c", 0.5, 0.5, 0], ["O", "4j", 0.5, 0, 0.2876]], "relaxed_in": "r²SCAN+U (U = 1.7 eV on Mn)", "starting_structure": "a guess, made by putting other elements into another crystal's structure, with its cell estimated from like compounds, by learned potentials and a fit to DFT's volumes"}, "values": {"refractive_index_at_long_wavelengths": 2.05, "electronic_permittivity": 4.21, "refractive_index_at_589_nm": 2.11, "refractive_index_at_589_nm_by_polarisation": {"along a": 2.1, "along b": 2.1, "along c": 2.13}, "birefringence_at_long_wavelengths": 0.034, "birefringence_at_589_nm": 0.034, "abbe_number": null, "onset_of_direct_absorption_at_1_per_μm_eV": 3.47, "onset_above_band_gap_eV": 0.96, "onset_of_direct_absorption_at_10_per_μm_eV": 4.67, "direct_absorption_at_589_nm_per_μm": 0, "efficiency_of_an_ideal_solar_cell_0.5_μm_thick_by_direct_absorption_percent": 2.4}, "ground_state": {"method": "r²SCAN+U", "program": "dft", "energy_above_hull_meV_per_atom": 0, "magnetic_order": "antiferromagnetic"}, "notes_on_the_results": {"notes": ["Every transition is moved up by 0.78 eV, which makes the least direct gap 2.80 eV, as in HSE06. The band gap in HSE06 is 2.52 eV, and without phonons nothing is absorbed between the two.", "The transition across r²SCAN+U's least direct gap is forbidden or nearly so: its Kane energy 2|p|²/m is under 0.01 eV. The first transition at that point whose mean Kane energy is 1 eV or more lies 0.84 eV higher.", "Direct absorption that is under 1 per μm, but can still matter in a thick piece, begins at the least direct gap of 2.80 eV.", "Some polarisation reaches 1 per μm at 3.09 eV, and at 3.64 eV all of them do, a spread of 0.54 eV. By axis, it is first reached at 3.09 eV along a, 3.63 eV along b and 3.60 eV along c.", "Up to 10 eV, the mean ε₂, smoothed by 0.1 eV, has peaks of 3.0 at 5.5 eV, 4.7 at 6.5 eV, 4.4 at 7.8 eV and 4.4 at 9.2 eV.", "The mean index rises by 0.0468 from 656 to 486 nm, for an Abbe number of 23.7, which doesn't count, since with phonons the crystal would absorb some of that light across its indirect gap.", "Sunlight (AM1.5G) offers 6.0 mA/cm² above the band gap of 2.52 eV, of which a film 500 nm thick on a mirror, with no reflection at its front, absorbs 1.2 by direct transitions. With only the radiative loss of a perfect absorber with that gap, a film's efficiency would be 2.4%.", "The order of its spins splits polarisations that the given structure makes alike, so the spread of the onsets is unsure, and the birefringence may owe something to that order.", "The remaining notes are on the crystal's structure and ground state.", "In its magnetic order, a distortion strains the crystal by up to 0.3%, which is averaged out in the structure that is given."]}, "run_times": {"this_property": ["HSE06 single point with band energies (12 atoms, 36 k-points, bands at 4 k-points, spin-polarised): 24 s on 16 vCPUs (AMD EPYC).", "r²SCAN+U single point with independent-particle optics, 2 runs (12 atoms, 200 k-points, spin-polarised): 30 s (1 k-point for the optics, 48 empty bands) and 9.7 min (68 empty bands, k·p interpolation between the k-points) on 16 vCPUs.", "Together these used 2.8 vCPU-hours."]}}